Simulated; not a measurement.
{"material": "amorphous Si₀.₉Ta₀.₁O₁.₄₉N₀.₃₇ on GaN", "family": "amorphous insulators on GaN and silicon carbide", "design": {"channel": "GaN", "host": "Si", "guest": "Ta", "share": 0.1, "nitrogen": 0.2}, "what": "one periodic stack of amorphous Si₀.₉Ta₀.₁O₁.₄₉N₀.₃₇ and GaN(0001), with two interfaces", "formula": "Ga120Ta4H18N138O70Si39", "method": "Quenched from the melt with the learned potential PET-MAD, and partly relaxed in r²SCAN with the channel's inner planes held. The barriers use this stack's line-up, HSE06 edges for the channel, and dielectric-dependent PBE0 edges for the vibrating glass. The channel is two mirrored halves, whose backs are capped with hydrogen and face each other across a gap.", "check_against_measurements": {"summary": "Barriers for holes were compared with 18 photoemission values from three groups, mostly of simple oxides on GaN. A change of insulator within one group's values was 0.63 eV off, against 1.03 eV for predicting no change, but among the metal oxides alone it was hardly better than predicting no change. Barriers for electrons failed the same check (1.6 eV off, no better than no change), and oxynitrides, the interface's own dipole and the other properties are unchecked.", "properties": {"barrier for holes": {"bar": "missed, with an error in a change of 0.63 eV, where 0.5 was allowed and predicting no change gives 1.03", "least_change_taken_as_resolved": "0.65 eV"}}, "failed": {"barrier for electrons": "an error in a change of 1.63 eV, against a bar of 0.50 and 1.60 for predicting no change"}}, "known_limit": "Against 12 measured cases on GaN and SiC, ten of this method's conduction edges were within about 0.8 eV, as often high as low. MgO's was about 3 eV too low, and that of an oxide of Al and Ti 1.5 eV too high. So a change in the barrier for electrons between insulators was no better than predicting none.", "caveats": ["By our own rule, a cell is partly crystallised if its cations' strongest Bragg peak is over half a perfect crystal's. Glassy ones have 0.15 to 0.4 of it, and some lie between.", "The hybrid's gaps of these glasses can miss those of real films by about 2 eV either way. Silica's is 9.9 eV against a measured 8.9 (Afanas'ev and Stesmans, 2000), and MgO's barriers on GaN are 2.3 eV for holes and 0.1 for electrons, against a measured 1.2 and 2.8 (Supardan and colleagues, 2019)."], "against_photoemission": "This very pair wasn't compared. In the check's SiO₂ on GaN, the barrier for holes is within 0.1 eV of the median of 2 series of measurements (whose values span 1.2 eV). Nitrogen moves the valence edge, and this design may miss by another amount.", "quench_ps": 13.8, "partly_crystallised": false, "strongest_bragg_peak_of_the_cations": 0.194, "barriers_ev": {"electrons": 2.046, "holes": 1.854}, "r2scan_gap_at_one_k_point_ev": 1.517, "largest_force_left_ev_angstrom": 0.096, "structure_from_learned_potential": {"lattice_angstrom": [[9.567, 5.524, 0.0], [-9.567, 5.524, 0.0], [0.0, 0.0, 47.381]], "sites_fractional": [["Ga", 0.9975, 0.4942, 0.5889], ["Ga", 0.158, 0.824, 0.5934], ["Ga", 0.9991, 0.998, 0.5921], ["Ga", 0.1602, 0.3228, 0.5871], ["Ga", 0.3225, 0.6566, 0.5968], ["Ga", 0.3429, 0.1658, 0.5924], ["Ga", 0.4821, 0.4899, 0.5907], ["Ga", 0.6667, 0.8328, 0.5978], ["Ga", 0.4942, 0.0124, 0.5938], ["Ga", 0.6639, 0.3412, 0.5929], ["Ga", 0.82, 0.6498, 0.5897], ["Ga", 0.8298, 0.1653, 0.5895], ["N", 0.1653, 0.6635, 0.5789], ["N", 0.323, 0.9902, 0.5785], ["N", 0.1702, 0.1561, 0.5778], ["N", 0.3251, 0.4996, 0.5767], ["N", 0.4973, 0.836, 0.5848], ["N", 0.4984, 0.3333, 0.5769], ["N", 0.6576, 0.6637, 0.5811], ["N", 0.8275, 0.9939, 0.579], ["N", 0.6635, 0.1714, 0.5796], ["N", 0.8324, 0.4967, 0.5756], ["N", 0.9894, 0.8236, 0.5803], ["N", 0.9946, 0.3266, 0.5762], ["Ga", 0.1678, 0.6669, 0.5378], ["Ga", 0.3318, 0.9987, 0.5375], ["Ga", 0.1679, 0.1644, 0.5369], ["Ga", 0.3328, 0.5012, 0.5367], ["Ga", 0.4994, 0.8332, 0.5396], ["Ga", 0.4999, 0.3331, 0.5367], ["Ga", 0.6651, 0.667, 0.5381], ["Ga", 0.8321, 0.9982, 0.5377], ["Ga", 0.6658, 0.1678, 0.5376], ["Ga", 0.833, 0.4993, 0.5358], ["Ga", 0.9996, 0.8323, 0.5379], ["Ga", 0.9992, 0.3327, 0.5359], ["N", 0.0, 0.5, 0.5239], ["N", 0.1667, 0.8333, 0.5239], ["N", 0.0, 0.0, 0.5239], ["N", 0.1667, 0.3333, 0.5239], ["N", 0.3333, 0.6667, 0.5239], ["N", 0.3333, 0.1667, 0.5239], ["N", 0.5, 0.5, 0.5239], ["N", 0.6667, 0.8333, 0.5239], ["N", 0.5, 0.0, 0.5239], ["N", 0.6667, 0.3333, 0.5239], ["N", 0.8333, 0.6667, 0.5239], ["N", 0.8333, 0.1667, 0.5239], ["Ga", 0.0, 0.5, 0.4825], ["Ga", 0.1667, 0.8333, 0.4825], ["Ga", 0.0, 0.0, 0.4825], ["Ga", 0.1667, 0.3333, 0.4825], ["Ga", 0.3333, 0.6667, 0.4825], ["Ga", 0.3333, 0.1667, 0.4825], ["Ga", 0.5, 0.5, 0.4825], ["Ga", 0.6667, 0.8333, 0.4825], ["Ga", 0.5, 0.0, 0.4825], ["Ga", 0.6667, 0.3333, 0.4825], ["Ga", 0.8333, 0.6667, 0.4825], ["Ga", 0.8333, 0.1667, 0.4825], ["N", 0.1667, 0.6667, 0.469], ["N", 0.3333, 1.0, 0.469], ["N", 0.1667, 0.1667, 0.469], ["N", 0.3333, 0.5, 0.469], ["N", 0.5, 0.8333, 0.469], ["N", 0.5, 0.3333, 0.469], ["N", 0.6667, 0.6667, 0.469], ["N", 0.8333, 1.0, 0.469], ["N", 0.6667, 0.1667, 0.469], ["N", 0.8333, 0.5, 0.469], ["N", 0.0, 0.8333, 0.469], ["N", 1.0, 0.3333, 0.469], ["Ga", 0.1667, 0.6667, 0.4277], ["Ga", 0.3333, 1.0, 0.4277], ["Ga", 0.1667, 0.1667, 0.4277], ["Ga", 0.3333, 0.5, 0.4277], ["Ga", 0.5, 0.8333, 0.4277], ["Ga", 0.5, 0.3333, 0.4277], ["Ga", 0.6667, 0.6667, 0.4277], ["Ga", 0.8333, 1.0, 0.4277], ["Ga", 0.6667, 0.1667, 0.4277], ["Ga", 0.8333, 0.5, 0.4277], ["Ga", 0.0, 0.8333, 0.4277], ["Ga", 1.0, 0.3333, 0.4277], ["N", 0.0, 0.5, 0.4142], ["N", 0.1667, 0.8333, 0.4142], ["N", 0.0, 0.0, 0.4142], ["N", 0.1667, 0.3333, 0.4142], ["N", 0.3333, 0.6667, 0.4142], ["N", 0.3333, 0.1667, 0.4142], ["N", 0.5, 0.5, 0.4142], ["N", 0.6667, 0.8333, 0.4142], ["N", 0.5, 0.0, 0.4142], ["N", 0.6667, 0.3333, 0.4142], ["N", 0.8333, 0.6667, 0.4142], ["N", 0.8333, 0.1667, 0.4142], ["Ga", 0.0, 0.5, 0.3729], ["Ga", 0.1667, 0.8333, 0.3729], ["Ga", 0.0, 0.0, 0.3729], ["Ga", 0.1667, 0.3333, 0.3729], ["Ga", 0.3333, 0.6667, 0.3729], ["Ga", 0.3333, 0.1667, 0.3729], ["Ga", 0.5, 0.5, 0.3729], ["Ga", 0.6667, 0.8333, 0.3729], ["Ga", 0.5, 0.0, 0.3729], ["Ga", 0.6667, 0.3333, 0.3729], ["Ga", 0.8333, 0.6667, 0.3729], ["Ga", 0.8333, 0.1667, 0.3729], ["N", 0.1667, 0.6667, 0.3594], ["N", 0.3333, 1.0, 0.3594], ["N", 0.1667, 0.1667, 0.3594], ["N", 0.3333, 0.5, 0.3594], ["N", 0.5, 0.8333, 0.3594], ["N", 0.5, 0.3333, 0.3594], ["N", 0.6667, 0.6667, 0.3594], ["N", 0.8333, 1.0, 0.3594], ["N", 0.6667, 0.1667, 0.3594], ["N", 0.8333, 0.5, 0.3594], ["N", 0.0, 0.8333, 0.3594], ["N", 1.0, 0.3333, 0.3594], ["H", 0.3333, 1.0, 0.3379], ["H", 0.1667, 0.1667, 0.3379], ["H", 0.3333, 0.5, 0.3379], ["H", 0.5, 0.8333, 0.3379], ["H", 0.6667, 0.6667, 0.3379], ["H", 0.6667, 0.1667, 0.3379], ["H", 0.8333, 0.5, 0.3379], ["H", 0.0, 0.8333, 0.3379], ["H", 1.0, 0.3333, 0.3379], ["Ga", 0.9978, 0.505, 0.9977], ["Ga", 0.1695, 0.8359, 0.9987], ["Ga", 0.005, 0.0029, 0.9964], ["Ga", 0.1611, 0.3358, 0.0024], ["Ga", 0.3412, 0.6814, 0.9986], ["Ga", 0.3293, 0.165, 0.0005], ["Ga", 0.4938, 0.5025, 0.9982], ["Ga", 0.6755, 0.8438, 0.9969], ["Ga", 0.5041, 0.0074, 0.0011], ["Ga", 0.663, 0.3312, 0.003], ["Ga", 0.825, 0.6632, 0.9998], ["Ga", 0.8341, 0.1713, 0.0042], ["N", 0.1667, 0.6676, 0.0125], ["N", 0.3324, 0.0019, 0.0147], ["N", 0.1639, 0.1691, 0.0137], ["N", 0.3303, 0.5064, 0.0128], ["N", 0.5106, 0.8422, 0.0137], ["N", 0.4969, 0.3369, 0.0124], ["N", 0.6605, 0.6696, 0.0121], ["N", 0.8406, 0.0043, 0.0133], ["N", 0.6665, 0.1699, 0.0158], ["N", 0.8311, 0.4996, 0.014], ["N", 0.9975, 0.8317, 0.0112], ["N", 1.0, 0.343, 0.0149], ["Ga", 0.1667, 0.6664, 0.0538], ["Ga", 0.3329, 0.9997, 0.055], ["Ga", 0.1654, 0.1659, 0.0546], ["Ga", 0.3334, 0.5018, 0.0543], ["Ga", 0.5022, 0.8344, 0.0544], ["Ga", 0.4989, 0.334, 0.0545], ["Ga", 0.6654, 0.6675, 0.0538], ["Ga", 0.8344, 0.999, 0.0543], ["Ga", 0.6659, 0.1663, 0.0561], ["Ga", 0.8343, 0.5004, 0.0549], ["Ga", 0.0002, 0.8335, 0.0535], ["Ga", 0.0005, 0.3358, 0.0554], ["N", 0.0, 0.5, 0.0683], ["N", 0.1667, 0.8333, 0.0683], ["N", 0.0, 0.0, 0.0683], ["N", 0.1667, 0.3333, 0.0683], ["N", 0.3333, 0.6667, 0.0683], ["N", 0.3333, 0.1667, 0.0683], ["N", 0.5, 0.5, 0.0683], ["N", 0.6667, 0.8333, 0.0683], ["N", 0.5, 0.0, 0.0683], ["N", 0.6667, 0.3333, 0.0683], ["N", 0.8333, 0.6667, 0.0683], ["N", 0.8333, 0.1667, 0.0683], ["Ga", 0.0, 0.5, 0.1096], ["Ga", 0.1667, 0.8333, 0.1096], ["Ga", 0.0, 0.0, 0.1096], ["Ga", 0.1667, 0.3333, 0.1096], ["Ga", 0.3333, 0.6667, 0.1096], ["Ga", 0.3333, 0.1667, 0.1096], ["Ga", 0.5, 0.5, 0.1096], ["Ga", 0.6667, 0.8333, 0.1096], ["Ga", 0.5, 0.0, 0.1096], ["Ga", 0.6667, 0.3333, 0.1096], ["Ga", 0.8333, 0.6667, 0.1096], ["Ga", 0.8333, 0.1667, 0.1096], ["N", 0.1667, 0.6667, 0.1231], ["N", 0.3333, 1.0, 0.1231], ["N", 0.1667, 0.1667, 0.1231], ["N", 0.3333, 0.5, 0.1231], ["N", 0.5, 0.8333, 0.1231], ["N", 0.5, 0.3333, 0.1231], ["N", 0.6667, 0.6667, 0.1231], ["N", 0.8333, 1.0, 0.1231], ["N", 0.6667, 0.1667, 0.1231], ["N", 0.8333, 0.5, 0.1231], ["N", 0.0, 0.8333, 0.1231], ["N", 1.0, 0.3333, 0.1231], ["Ga", 0.1667, 0.6667, 0.1644], ["Ga", 0.3333, 1.0, 0.1644], ["Ga", 0.1667, 0.1667, 0.1644], ["Ga", 0.3333, 0.5, 0.1644], ["Ga", 0.5, 0.8333, 0.1644], ["Ga", 0.5, 0.3333, 0.1644], ["Ga", 0.6667, 0.6667, 0.1644], ["Ga", 0.8333, 1.0, 0.1644], ["Ga", 0.6667, 0.1667, 0.1644], ["Ga", 0.8333, 0.5, 0.1644], ["Ga", 0.0, 0.8333, 0.1644], ["Ga", 1.0, 0.3333, 0.1644], ["N", 0.0, 0.5, 0.178], ["N", 0.1667, 0.8333, 0.178], ["N", 0.0, 0.0, 0.178], ["N", 0.1667, 0.3333, 0.178], ["N", 0.3333, 0.6667, 0.178], ["N", 0.3333, 0.1667, 0.178], ["N", 0.5, 0.5, 0.178], ["N", 0.6667, 0.8333, 0.178], ["N", 0.5, 0.0, 0.178], ["N", 0.6667, 0.3333, 0.178], ["N", 0.8333, 0.6667, 0.178], ["N", 0.8333, 0.1667, 0.178], ["Ga", 0.0, 0.5, 0.2193], ["Ga", 0.1667, 0.8333, 0.2193], ["Ga", 0.0, 0.0, 0.2193], ["Ga", 0.1667, 0.3333, 0.2193], ["Ga", 0.3333, 0.6667, 0.2193], ["Ga", 0.3333, 0.1667, 0.2193], ["Ga", 0.5, 0.5, 0.2193], ["Ga", 0.6667, 0.8333, 0.2193], ["Ga", 0.5, 0.0, 0.2193], ["Ga", 0.6667, 0.3333, 0.2193], ["Ga", 0.8333, 0.6667, 0.2193], ["Ga", 0.8333, 0.1667, 0.2193], ["N", 0.1667, 0.6667, 0.2328], ["N", 0.3333, 1.0, 0.2328], ["N", 0.1667, 0.1667, 0.2328], ["N", 0.3333, 0.5, 0.2328], ["N", 0.5, 0.8333, 0.2328], ["N", 0.5, 0.3333, 0.2328], ["N", 0.6667, 0.6667, 0.2328], ["N", 0.8333, 1.0, 0.2328], ["N", 0.6667, 0.1667, 0.2328], ["N", 0.8333, 0.5, 0.2328], ["N", 0.0, 0.8333, 0.2328], ["N", 1.0, 0.3333, 0.2328], ["H", 0.3333, 1.0, 0.2543], ["H", 0.1667, 0.1667, 0.2543], ["H", 0.3333, 0.5, 0.2543], ["H", 0.5, 0.8333, 0.2543], ["H", 0.6667, 0.6667, 0.2543], ["H", 0.6667, 0.1667, 0.2543], ["H", 0.8333, 0.5, 0.2543], ["H", 0.0, 0.8333, 0.2543], ["H", 1.0, 0.3333, 0.2543], ["N", 0.2886, 0.5851, 0.6339], ["O", 0.8405, 0.8604, 0.9079], ["Ta", 0.8302, 0.1974, 0.8935], ["Si", 0.0825, 0.7518, 0.6615], ["O", 0.854, 0.382, 0.8708], ["O", 0.1386, 0.6511, 0.6752], ["O", 0.7728, 0.625, 0.7709], ["O", 0.2606, 0.7981, 0.755], ["Si", 0.4727, 0.623, 0.8737], ["O", 0.4639, 0.1516, 0.6223], ["O", 0.6433, 0.13, 0.8434], ["O", 0.0852, 0.1552, 0.812], ["Si", 0.7703, 0.8747, 0.8789], ["O", 0.1174, 0.3259, 0.9624], ["Si", 0.6386, 0.5939, 0.7912], ["O", 0.9347, 0.9055, 0.7962], ["O", 0.7641, 0.9922, 0.8171], ["O", 0.3601, 0.8962, 0.9154], ["O", 0.4934, 0.5154, 0.7748], ["O", 0.0126, 0.5998, 0.9016], ["O", 0.6021, 0.7748, 0.8805], ["O", 0.4223, 0.4812, 0.9605], ["O", 0.1566, 0.812, 0.6315], ["O", 0.051, 0.116, 0.7571], ["O", 0.218, 0.2531, 0.9224], ["Si", 0.6368, 0.4813, 0.8499], ["N", 0.8987, 0.1335, 0.6742], ["Si", 0.6513, 0.7491, 0.6692], ["O", 0.2088, 0.5622, 0.931], ["O", 0.2545, 0.3893, 0.7488], ["O", 0.7377, 0.8697, 0.9594], ["Si", 0.5117, 0.1602, 0.8485], ["O", 0.7598, 0.5926, 0.9639], ["N", 0.0242, 0.0057, 0.9553], ["N", 0.7127, 0.8544, 0.6412], ["O", 0.0921, 0.546, 0.8439], ["O", 0.634, 0.8138, 0.6984], ["O", 0.4433, 0.154, 0.8177], ["Si", 0.0743, 0.2375, 0.6891], ["Si", 0.4869, 0.1576, 0.6584], ["N", 0.9813, 0.3466, 0.9169], ["Si", 0.4781, 0.7697, 0.7119], ["N", 0.7066, 0.4579, 0.6271], ["O", 0.5311, 0.5336, 0.8579], ["Si", 0.3546, 0.033, 0.9039], ["O", 0.4665, 0.9044, 0.7209], ["O", 0.9544, 0.4569, 0.6258], ["N", 0.4288, 0.4338, 0.6287], ["Si", 0.7536, 0.13, 0.8202], ["O", 0.2109, 0.8426, 0.9613], ["Si", 0.4154, 0.5051, 0.7452], ["O", 0.5779, 0.3206, 0.8586], ["O", 0.2744, 0.9986, 0.7211], ["Si", 0.5791, 0.4503, 0.6969], ["O", 0.6668, 0.7399, 0.8038], ["Si", 0.5812, 0.1659, 0.9409], ["O", 0.7164, 0.4601, 0.7126], ["O", 0.8383, 0.2002, 0.9666], ["Si", 0.0627, 0.287, 0.8107], ["Si", 0.0472, 0.5177, 0.9275], ["O", 0.7094, 0.1486, 0.7888], ["O", 0.8272, 0.8385, 0.8496], ["Si", 0.8536, 0.4791, 0.6466], ["O", 0.267, 0.6506, 0.8008], ["Si", 0.1866, 0.1038, 0.939], ["Ta", 0.8177, 0.3683, 0.7149], ["Si", 0.3509, 0.0448, 0.7935], ["O", 0.9841, 0.007, 0.6304], ["Si", 0.9646, 0.2449, 0.9456], ["O", 0.2861, 0.889, 0.8067], ["O", 0.3801, 0.6878, 0.6857], ["Si", 0.2399, 0.5696, 0.8307], ["Si", 0.568, 0.4502, 0.6461], ["O", 0.4802, 0.4509, 0.7212], ["Si", 0.8547, 0.5156, 0.8895], ["O", 0.086, 0.8671, 0.6826], ["O", 0.9149, 0.6374, 0.658], ["N", 0.5012, 0.0265, 0.962], ["O", 0.3894, 0.7486, 0.9621], ["O", 0.8116, 0.1311, 0.6285], ["Si", 0.0707, 0.0516, 0.7864], ["N", 0.8427, 0.3623, 0.6741], ["O", 0.0443, 0.6712, 0.7869], ["Si", 0.935, 0.4178, 0.8396], ["O", 0.3049, 0.1576, 0.9627], ["O", 0.7538, 0.4618, 0.9163], ["Si", 0.8044, 0.8718, 0.8174], ["O", 0.9034, 0.1028, 0.9248], ["N", 0.5266, 0.3247, 0.6716], ["N", 0.4561, 0.069, 0.7644], ["O", 0.3961, 0.5334, 0.9012], ["O", 0.3659, 0.6409, 0.8526], ["O", 0.2151, 0.0519, 0.7835], ["Si", 0.2702, 0.4208, 0.6406], ["Si", 0.6311, 0.186, 0.7645], ["Si", 0.205, 0.0284, 0.692], ["O", 0.6854, 0.3506, 0.7694], ["O", 0.0328, 0.3188, 0.7782], ["N", 0.9207, 0.2624, 0.8303], ["O", 0.6484, 0.4985, 0.8159], ["Si", 0.0896, 0.2762, 0.7498], ["O", 0.2058, 0.0201, 0.912], ["Si", 0.3625, 0.9442, 0.7382], ["O", 0.7897, 0.5719, 0.8657], ["Si", 0.3619, 0.8706, 0.95], ["O", 0.1465, 0.2914, 0.6244], ["N", 0.1933, 0.409, 0.6742], ["Ta", 0.8615, 0.5213, 0.7779], ["Si", 0.7917, 0.4801, 0.9501], ["O", 0.3956, 0.0535, 0.8701], ["O", 0.4707, 0.1765, 0.9195], ["O", 0.0197, 0.2842, 0.72], ["N", 0.6857, 0.1575, 0.9151], ["Si", 0.2133, 0.7501, 0.7872], ["O", 0.8565, 0.4521, 0.8152], ["O", 0.7014, 0.1954, 0.7327], ["Si", 0.8651, 0.0254, 0.6452], ["O", 0.445, 0.661, 0.7378], ["O", 0.3303, 0.0578, 0.6694], ["Si", 0.2371, 0.5851, 0.6681], ["O", 0.2064, 0.4133, 0.823], ["Ta", 0.2908, 0.4413, 0.9336], ["Si", 0.8679, 0.9445, 0.9383], ["N", 0.151, 0.1434, 0.6935], ["O", 0.6651, 0.3172, 0.9607], ["N", 0.9579, 0.5129, 0.9575], ["O", 0.8041, 0.0329, 0.8743], ["N", 0.6223, 0.5858, 0.6719], ["N", 0.6085, 0.1129, 0.6632], ["Si", 0.7791, 0.1864, 0.6621], ["O", 0.938, 0.4896, 0.7435]]}, "structure_after_r2scan": {"lattice_angstrom": [[9.567, 5.524, 0.0], [-9.567, 5.524, 0.0], [0.0, 0.0, 47.381]], "sites_fractional": [["Ga", 0.9994, 0.4933, 0.589], ["Ga", 0.1608, 0.8233, 0.5937], ["Ga", 0.0015, 0.9958, 0.5922], ["Ga", 0.1627, 0.3219, 0.5877], ["Ga", 0.3251, 0.6562, 0.5967], ["Ga", 0.3454, 0.1654, 0.5923], ["Ga", 0.4852, 0.4912, 0.5907], ["Ga", 0.6703, 0.8329, 0.5977], ["Ga", 0.4973, 0.0116, 0.5936], ["Ga", 0.6659, 0.3404, 0.5931], ["Ga", 0.8205, 0.6447, 0.5917], ["Ga", 0.8319, 0.1641, 0.5896], ["N", 0.1675, 0.663, 0.579], ["N", 0.3259, 0.9904, 0.5787], ["N", 0.1718, 0.1552, 0.5779], ["N", 0.3269, 0.4984, 0.5768], ["N", 0.5001, 0.8359, 0.5848], ["N", 0.5009, 0.3335, 0.5771], ["N", 0.6609, 0.6635, 0.5812], ["N", 0.8304, 0.9936, 0.5791], ["N", 0.6663, 0.1707, 0.5796], ["N", 0.8345, 0.4947, 0.5756], ["N", 0.9909, 0.821, 0.5808], ["N", 0.9974, 0.3256, 0.5765], ["Ga", 0.168, 0.6669, 0.5379], ["Ga", 0.3319, 0.9986, 0.5376], ["Ga", 0.168, 0.1644, 0.537], ["Ga", 0.333, 0.501, 0.5368], ["Ga", 0.4999, 0.8333, 0.5396], ["Ga", 0.5003, 0.3333, 0.5368], ["Ga", 0.6662, 0.6671, 0.5383], ["Ga", 0.8325, 0.9981, 0.5378], ["Ga", 0.6663, 0.168, 0.5377], ["Ga", 0.8333, 0.4995, 0.5359], ["Ga", 0.999, 0.8312, 0.5384], ["Ga", 0.9996, 0.3327, 0.5361], ["N", 0.0, 0.5, 0.5239], ["N", 0.1667, 0.8333, 0.5239], ["N", 0.0, 0.0, 0.5239], ["N", 0.1667, 0.3333, 0.5239], ["N", 0.3333, 0.6667, 0.5239], ["N", 0.3333, 0.1667, 0.5239], ["N", 0.5, 0.5, 0.5239], ["N", 0.6667, 0.8333, 0.5239], ["N", 0.5, 0.0, 0.5239], ["N", 0.6667, 0.3333, 0.5239], ["N", 0.8333, 0.6667, 0.5239], ["N", 0.8333, 0.1667, 0.5239], ["Ga", 0.0, 0.5, 0.4825], ["Ga", 0.1667, 0.8333, 0.4825], ["Ga", 0.0, 0.0, 0.4825], ["Ga", 0.1667, 0.3333, 0.4825], ["Ga", 0.3333, 0.6667, 0.4825], ["Ga", 0.3333, 0.1667, 0.4825], ["Ga", 0.5, 0.5, 0.4825], ["Ga", 0.6667, 0.8333, 0.4825], ["Ga", 0.5, 0.0, 0.4825], ["Ga", 0.6667, 0.3333, 0.4825], ["Ga", 0.8333, 0.6667, 0.4825], ["Ga", 0.8333, 0.1667, 0.4825], ["N", 0.1667, 0.6667, 0.469], ["N", 0.3333, 1.0, 0.469], ["N", 0.1667, 0.1667, 0.469], ["N", 0.3333, 0.5, 0.469], ["N", 0.5, 0.8333, 0.469], ["N", 0.5, 0.3333, 0.469], ["N", 0.6667, 0.6667, 0.469], ["N", 0.8333, 1.0, 0.469], ["N", 0.6667, 0.1667, 0.469], ["N", 0.8333, 0.5, 0.469], ["N", 0.0, 0.8333, 0.469], ["N", 1.0, 0.3333, 0.469], ["Ga", 0.1667, 0.6667, 0.4277], ["Ga", 0.3333, 1.0, 0.4277], ["Ga", 0.1667, 0.1667, 0.4277], ["Ga", 0.3333, 0.5, 0.4277], ["Ga", 0.5, 0.8333, 0.4277], ["Ga", 0.5, 0.3333, 0.4277], ["Ga", 0.6667, 0.6667, 0.4277], ["Ga", 0.8333, 1.0, 0.4277], ["Ga", 0.6667, 0.1667, 0.4277], ["Ga", 0.8333, 0.5, 0.4277], ["Ga", 0.0, 0.8333, 0.4277], ["Ga", 1.0, 0.3333, 0.4277], ["N", 0.0, 0.5, 0.4142], ["N", 0.1667, 0.8333, 0.4142], ["N", 0.0, 0.0, 0.4142], ["N", 0.1667, 0.3333, 0.4142], ["N", 0.3333, 0.6667, 0.4142], ["N", 0.3333, 0.1667, 0.4142], ["N", 0.5, 0.5, 0.4142], ["N", 0.6667, 0.8333, 0.4142], ["N", 0.5, 0.0, 0.4142], ["N", 0.6667, 0.3333, 0.4142], ["N", 0.8333, 0.6667, 0.4142], ["N", 0.8333, 0.1667, 0.4142], ["Ga", 0.0, 0.5, 0.3729], ["Ga", 0.1667, 0.8333, 0.3729], ["Ga", 0.0, 0.0, 0.3729], ["Ga", 0.1667, 0.3333, 0.3729], ["Ga", 0.3333, 0.6667, 0.3729], ["Ga", 0.3333, 0.1667, 0.3729], ["Ga", 0.5, 0.5, 0.3729], ["Ga", 0.6667, 0.8333, 0.3729], ["Ga", 0.5, 0.0, 0.3729], ["Ga", 0.6667, 0.3333, 0.3729], ["Ga", 0.8333, 0.6667, 0.3729], ["Ga", 0.8333, 0.1667, 0.3729], ["N", 0.1667, 0.6667, 0.3594], ["N", 0.3333, 1.0, 0.3594], ["N", 0.1667, 0.1667, 0.3594], ["N", 0.3333, 0.5, 0.3594], ["N", 0.5, 0.8333, 0.3594], ["N", 0.5, 0.3333, 0.3594], ["N", 0.6667, 0.6667, 0.3594], ["N", 0.8333, 1.0, 0.3594], ["N", 0.6667, 0.1667, 0.3594], ["N", 0.8333, 0.5, 0.3594], ["N", 0.0, 0.8333, 0.3594], ["N", 1.0, 0.3333, 0.3594], ["H", 0.3333, 1.0, 0.3379], ["H", 0.1667, 0.1667, 0.3379], ["H", 0.3333, 0.5, 0.3379], ["H", 0.5, 0.8333, 0.3379], ["H", 0.6667, 0.6667, 0.3379], ["H", 0.6667, 0.1667, 0.3379], ["H", 0.8333, 0.5, 0.3379], ["H", 0.0, 0.8333, 0.3379], ["H", 1.0, 0.3333, 0.3379], ["Ga", 0.9996, 0.5056, 0.9978], ["Ga", 0.172, 0.8366, 0.9988], ["Ga", 0.0072, 0.0033, 0.9967], ["Ga", 0.1629, 0.3362, 0.0025], ["Ga", 0.343, 0.6816, 0.999], ["Ga", 0.331, 0.1653, 0.0006], ["Ga", 0.4951, 0.5026, 0.9984], ["Ga", 0.6776, 0.844, 0.9972], ["Ga", 0.5064, 0.0081, 0.0012], ["Ga", 0.665, 0.3322, 0.0028], ["Ga", 0.8265, 0.6633, 0.9996], ["Ga", 0.8363, 0.172, 0.0042], ["N", 0.1685, 0.668, 0.0126], ["N", 0.3348, 0.0027, 0.0147], ["N", 0.166, 0.1697, 0.0137], ["N", 0.3319, 0.5066, 0.0128], ["N", 0.5127, 0.8429, 0.0138], ["N", 0.4989, 0.3373, 0.0124], ["N", 0.6623, 0.6696, 0.0121], ["N", 0.8426, 0.005, 0.0134], ["N", 0.669, 0.1714, 0.0157], ["N", 0.8327, 0.5002, 0.014], ["N", 0.9993, 0.8318, 0.0112], ["N", 0.002, 0.3436, 0.0149], ["Ga", 0.1668, 0.6665, 0.0539], ["Ga", 0.3332, 0.9998, 0.055], ["Ga", 0.1656, 0.166, 0.0547], ["Ga", 0.3334, 0.5018, 0.0544], ["Ga", 0.5025, 0.8347, 0.0545], ["Ga", 0.4992, 0.334, 0.0545], ["Ga", 0.6657, 0.6675, 0.0538], ["Ga", 0.8346, 0.9992, 0.0544], ["Ga", 0.6661, 0.1665, 0.0561], ["Ga", 0.8344, 0.5004, 0.0549], ["Ga", 0.0003, 0.8335, 0.0535], ["Ga", 0.0007, 0.336, 0.0554], ["N", 0.0, 0.5, 0.0683], ["N", 0.1667, 0.8333, 0.0683], ["N", 0.0, 0.0, 0.0683], ["N", 0.1667, 0.3333, 0.0683], ["N", 0.3333, 0.6667, 0.0683], ["N", 0.3333, 0.1667, 0.0683], ["N", 0.5, 0.5, 0.0683], ["N", 0.6667, 0.8333, 0.0683], ["N", 0.5, 0.0, 0.0683], ["N", 0.6667, 0.3333, 0.0683], ["N", 0.8333, 0.6667, 0.0683], ["N", 0.8333, 0.1667, 0.0683], ["Ga", 0.0, 0.5, 0.1096], ["Ga", 0.1667, 0.8333, 0.1096], ["Ga", 0.0, 0.0, 0.1096], ["Ga", 0.1667, 0.3333, 0.1096], ["Ga", 0.3333, 0.6667, 0.1096], ["Ga", 0.3333, 0.1667, 0.1096], ["Ga", 0.5, 0.5, 0.1096], ["Ga", 0.6667, 0.8333, 0.1096], ["Ga", 0.5, 0.0, 0.1096], ["Ga", 0.6667, 0.3333, 0.1096], ["Ga", 0.8333, 0.6667, 0.1096], ["Ga", 0.8333, 0.1667, 0.1096], ["N", 0.1667, 0.6667, 0.1231], ["N", 0.3333, 1.0, 0.1231], ["N", 0.1667, 0.1667, 0.1231], ["N", 0.3333, 0.5, 0.1231], ["N", 0.5, 0.8333, 0.1231], ["N", 0.5, 0.3333, 0.1231], ["N", 0.6667, 0.6667, 0.1231], ["N", 0.8333, 1.0, 0.1231], ["N", 0.6667, 0.1667, 0.1231], ["N", 0.8333, 0.5, 0.1231], ["N", 0.0, 0.8333, 0.1231], ["N", 1.0, 0.3333, 0.1231], ["Ga", 0.1667, 0.6667, 0.1644], ["Ga", 0.3333, 1.0, 0.1644], ["Ga", 0.1667, 0.1667, 0.1644], ["Ga", 0.3333, 0.5, 0.1644], ["Ga", 0.5, 0.8333, 0.1644], ["Ga", 0.5, 0.3333, 0.1644], ["Ga", 0.6667, 0.6667, 0.1644], ["Ga", 0.8333, 1.0, 0.1644], ["Ga", 0.6667, 0.1667, 0.1644], ["Ga", 0.8333, 0.5, 0.1644], ["Ga", 0.0, 0.8333, 0.1644], ["Ga", 1.0, 0.3333, 0.1644], ["N", 0.0, 0.5, 0.178], ["N", 0.1667, 0.8333, 0.178], ["N", 0.0, 0.0, 0.178], ["N", 0.1667, 0.3333, 0.178], ["N", 0.3333, 0.6667, 0.178], ["N", 0.3333, 0.1667, 0.178], ["N", 0.5, 0.5, 0.178], ["N", 0.6667, 0.8333, 0.178], ["N", 0.5, 0.0, 0.178], ["N", 0.6667, 0.3333, 0.178], ["N", 0.8333, 0.6667, 0.178], ["N", 0.8333, 0.1667, 0.178], ["Ga", 0.0, 0.5, 0.2193], ["Ga", 0.1667, 0.8333, 0.2193], ["Ga", 0.0, 0.0, 0.2193], ["Ga", 0.1667, 0.3333, 0.2193], ["Ga", 0.3333, 0.6667, 0.2193], ["Ga", 0.3333, 0.1667, 0.2193], ["Ga", 0.5, 0.5, 0.2193], ["Ga", 0.6667, 0.8333, 0.2193], ["Ga", 0.5, 0.0, 0.2193], ["Ga", 0.6667, 0.3333, 0.2193], ["Ga", 0.8333, 0.6667, 0.2193], ["Ga", 0.8333, 0.1667, 0.2193], ["N", 0.1667, 0.6667, 0.2328], ["N", 0.3333, 1.0, 0.2328], ["N", 0.1667, 0.1667, 0.2328], ["N", 0.3333, 0.5, 0.2328], ["N", 0.5, 0.8333, 0.2328], ["N", 0.5, 0.3333, 0.2328], ["N", 0.6667, 0.6667, 0.2328], ["N", 0.8333, 1.0, 0.2328], ["N", 0.6667, 0.1667, 0.2328], ["N", 0.8333, 0.5, 0.2328], ["N", 0.0, 0.8333, 0.2328], ["N", 1.0, 0.3333, 0.2328], ["H", 0.3333, 1.0, 0.2543], ["H", 0.1667, 0.1667, 0.2543], ["H", 0.3333, 0.5, 0.2543], ["H", 0.5, 0.8333, 0.2543], ["H", 0.6667, 0.6667, 0.2543], ["H", 0.6667, 0.1667, 0.2543], ["H", 0.8333, 0.5, 0.2543], ["H", 0.0, 0.8333, 0.2543], ["H", 1.0, 0.3333, 0.2543], ["N", 0.2948, 0.5867, 0.6338], ["O", 0.8495, 0.859, 0.9086], ["Ta", 0.8362, 0.1959, 0.8933], ["Si", 0.0963, 0.7552, 0.6623], ["O", 0.8664, 0.3838, 0.8705], ["O", 0.1571, 0.6599, 0.6765], ["O", 0.7899, 0.6246, 0.7722], ["O", 0.2762, 0.8003, 0.7546], ["Si", 0.482, 0.6183, 0.8736], ["O", 0.4739, 0.1568, 0.6223], ["O", 0.658, 0.1274, 0.8447], ["O", 0.097, 0.1529, 0.8127], ["Si", 0.7816, 0.8726, 0.8793], ["O", 0.1218, 0.3251, 0.9625], ["Si", 0.6531, 0.5921, 0.7917], ["O", 0.9506, 0.9036, 0.797], ["O", 0.7794, 0.9907, 0.8178], ["O", 0.3656, 0.8959, 0.9156], ["O", 0.5127, 0.5223, 0.7738], ["O", 0.0197, 0.5991, 0.9017], ["O", 0.6144, 0.7679, 0.8803], ["O", 0.4253, 0.4814, 0.9608], ["O", 0.1663, 0.8132, 0.6319], ["O", 0.068, 0.1147, 0.7578], ["O", 0.2214, 0.2514, 0.9224], ["Si", 0.644, 0.4755, 0.8499], ["N", 0.9118, 0.1388, 0.6742], ["Si", 0.66, 0.7523, 0.6698], ["O", 0.2132, 0.561, 0.9317], ["O", 0.2677, 0.3902, 0.751], ["O", 0.7442, 0.8695, 0.9598], ["Si", 0.5253, 0.1572, 0.849], ["O", 0.7635, 0.5918, 0.9637], ["N", 0.0304, 0.007, 0.9556], ["N", 0.72, 0.8573, 0.6417], ["O", 0.1066, 0.5447, 0.8435], ["O", 0.6492, 0.8173, 0.6996], ["O", 0.4612, 0.1518, 0.8179], ["Si", 0.0882, 0.2401, 0.6893], ["Si", 0.4991, 0.1621, 0.6582], ["N", 0.9888, 0.3453, 0.9168], ["Si", 0.4911, 0.7719, 0.7117], ["N", 0.7205, 0.4709, 0.6269], ["O", 0.535, 0.5225, 0.8586], ["Si", 0.3615, 0.0327, 0.9039], ["O", 0.4791, 0.9068, 0.7202], ["O", 0.9613, 0.4584, 0.6261], ["N", 0.4406, 0.4427, 0.6292], ["Si", 0.7672, 0.1276, 0.821], ["O", 0.2166, 0.8451, 0.9616], ["Si", 0.4263, 0.507, 0.7452], ["O", 0.5914, 0.317, 0.8593], ["O", 0.2888, 0.0037, 0.7214], ["Si", 0.5863, 0.4511, 0.6968], ["O", 0.6829, 0.7362, 0.8057], ["Si", 0.5877, 0.1659, 0.9407], ["O", 0.717, 0.4538, 0.7139], ["O", 0.8434, 0.1986, 0.9666], ["Si", 0.0751, 0.2848, 0.8107], ["Si", 0.0519, 0.5162, 0.9277], ["O", 0.7181, 0.1435, 0.7899], ["O", 0.8465, 0.8425, 0.8506], ["Si", 0.8642, 0.4833, 0.6474], ["O", 0.2832, 0.6481, 0.8001], ["Si", 0.1924, 0.1036, 0.939], ["Ta", 0.8218, 0.3658, 0.7155], ["Si", 0.3678, 0.0435, 0.7937], ["O", 0.9918, 0.0091, 0.6305], ["Si", 0.9696, 0.2438, 0.9456], ["O", 0.3055, 0.8871, 0.8065], ["O", 0.3996, 0.6913, 0.6845], ["Si", 0.254, 0.5678, 0.8301], ["Si", 0.5799, 0.4584, 0.6462], ["O", 0.483, 0.4491, 0.7203], ["Si", 0.8629, 0.5152, 0.889], ["O", 0.1005, 0.8712, 0.6833], ["O", 0.9288, 0.6403, 0.6595], ["N", 0.5072, 0.027, 0.962], ["O", 0.3924, 0.7486, 0.9626], ["O", 0.8212, 0.1349, 0.6288], ["Si", 0.0859, 0.05, 0.7872], ["N", 0.855, 0.368, 0.6748], ["O", 0.0627, 0.6693, 0.7867], ["Si", 0.9484, 0.4183, 0.8394], ["O", 0.3104, 0.1574, 0.9628], ["O", 0.761, 0.463, 0.9157], ["Si", 0.8209, 0.8711, 0.8182], ["O", 0.9078, 0.1014, 0.925], ["N", 0.5389, 0.3298, 0.6709], ["N", 0.4711, 0.0699, 0.7642], ["O", 0.4002, 0.5326, 0.9011], ["O", 0.3799, 0.6409, 0.852], ["O", 0.2304, 0.0505, 0.7852], ["Si", 0.2803, 0.4247, 0.6409], ["Si", 0.6468, 0.1829, 0.7646], ["Si", 0.2192, 0.0328, 0.6923], ["O", 0.7057, 0.3495, 0.7685], ["O", 0.0419, 0.3138, 0.7784], ["N", 0.9337, 0.2619, 0.8306], ["O", 0.6504, 0.4879, 0.8158], ["Si", 0.1037, 0.2736, 0.7502], ["O", 0.2127, 0.0207, 0.9119], ["Si", 0.3767, 0.947, 0.7379], ["O", 0.7981, 0.5709, 0.865], ["Si", 0.3666, 0.871, 0.9501], ["O", 0.1585, 0.2929, 0.625], ["N", 0.2055, 0.4136, 0.6746], ["Ta", 0.8804, 0.5223, 0.7773], ["Si", 0.7962, 0.4803, 0.9497], ["O", 0.4059, 0.0515, 0.8703], ["O", 0.4762, 0.1761, 0.9196], ["O", 0.0355, 0.283, 0.7205], ["N", 0.6923, 0.1608, 0.9146], ["Si", 0.2317, 0.7496, 0.7867], ["O", 0.87, 0.4536, 0.815], ["O", 0.7169, 0.1888, 0.733], ["Si", 0.8737, 0.028, 0.6455], ["O", 0.4514, 0.6612, 0.7374], ["O", 0.3442, 0.0608, 0.6698], ["Si", 0.2504, 0.5896, 0.6684], ["O", 0.2196, 0.4109, 0.8229], ["Ta", 0.2948, 0.44, 0.9335], ["Si", 0.874, 0.944, 0.9387], ["N", 0.1649, 0.1469, 0.6941], ["O", 0.6701, 0.3176, 0.9605], ["N", 0.9612, 0.5116, 0.9574], ["O", 0.8083, 0.0288, 0.8752], ["N", 0.6334, 0.5899, 0.6726], ["N", 0.6226, 0.1208, 0.6638], ["Si", 0.7933, 0.1932, 0.6621], ["O", 0.9521, 0.4933, 0.7417]]}, "definitions": "The barrier for holes is the channel's valence edge less the insulator's, and that for electrons is the insulator's conduction edge less the channel's. By our own rule, the glass's valence edge passes over one filled level for every 20 anions, which in oxides usually puts it 0.2 to 0.7 eV under the highest, and with nitrogen can put it further. Its conduction edge passes over up to as many empty levels that are spread over fewer than ten atoms.", "run_times": ["r²SCAN and HSE06 on the channel's crystal (4 atoms): 11 s on 16 vCPUs (Intel Xeon).", "melt, quench and vibrations of the glass with PET-MAD, 6 runs (115 atoms): 1,166 to 3,035 s each on 4 vCPUs (AMD EPYC, Intel Xeon).", "r²SCAN relaxation of the glass in the DFT code, 6 runs (115 atoms): 168 to 322 s each on 16 vCPUs (Intel Xeon).", "levels of the glass in the DFT code, once with HSE06 and twice with dielectric-dependent PBE0, 6 runs (115 atoms): 246 to 887 s each on 16 vCPUs (Intel Xeon).", "melt and quench of the insulator on the channel with PET-MAD, 10 runs (299 atoms): 1,295 to 3,279 s each on 16 vCPUs (AMD EPYC).", "r²SCAN relaxation of the stack in the DFT code, 10 runs (389 atoms): 381 to 1,177 s each on 16 vCPUs (Intel Xeon)."]}